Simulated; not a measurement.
{"formula": "Ce2Si2IBr", "space_group": "P3m1", "property": "magnetic ground state among collinear orders", "method": {"name": "r²SCAN+rVV10", "program": "dft", "known_error": "On compounds of Ce, Yb and the actinides in our tests, it told rightly whether a magnet has a net moment or is an antiferromagnet in 29 of 41, and gave moments to 30 of 43 that have no magnetic order. Its competing phases and elements may have used any of our builds. Put on one zero, their energies agreed within 0.13 meV per atom in nine of ten, but about one magnetic run in fifty ended in another state."}, "notes": ["The moments are spins alone, and a site's is that within a sphere whose radius is about 0.4 of its atom's shortest bond.", "A label such as Ce1 counts that element's sites, in the structure's order.", "The values with spin–orbit coupling rest on a further run, with no atom moved and the spins started along c. All the others leave it out. A small change in Ce's spin doesn't show that the coupling matters little.", "r²SCAN leaves the 4f electron of trivalent Ce at the Fermi level, which can make an insulator a metal. A partly filled 4f shell has several states in r²SCAN, and a calculation can end in one that is up to 0.1 eV per atom above the lowest.", "Without a U, r²SCAN+rVV10 can turn an insulating oxide or halide with moments into a metal.", "r²SCAN+rVV10 can give a metal moments that are too large, or that the real one lacks, and can choose the wrong order.", "The moment on Ce is the spin alone, without the orbital moment, which opposes the spin and is usually larger."], "caution": "Some of these results are doubtful; see the notes after them.", "values": {"magnetic_order": "antiferromagnetic", "kind_of_order_is_decided_in_this_method": true, "net_moment_μB_per_formula_unit": 0.0, "site_moments_μB": {"Ce1": [0.96, -0.96], "Ce2": [0.94, -0.94]}, "with_spin_orbit": {"sizes_of_spin_moments_μB": {"Ce": 0.92}}, "without_it_on_the_same_k_points": {"sizes_of_spin_moments_μB": {"Ce": 0.94}}, "list_of_orders_from_another_structure_or_filling": [{"order": "spins opposed in half of the Ce1–Ce2 pairs at 3.99 Å, 2/3 of the Ce1–Ce1 pairs at 4.11 Å and half of the Ce1–Ce2 pairs at 7.34 Å", "energy_meV_per_magnetic_atom": -96}, {"order": "spins opposed in half of the Ce1–Ce2 pairs at 3.99 Å, none of the Ce1–Ce1 pairs at 4.11 Å and half of the Ce1–Ce2 pairs at 7.34 Å", "energy_meV_per_magnetic_atom": -95}, {"order": "the ground state's order (spins opposed in all of the Ce1–Ce2 pairs at 3.99 Å, 2/3 of the Ce1–Ce1 pairs at 4.11 Å and all of the Ce1–Ce2 pairs at 7.34 Å)", "energy_meV_per_magnetic_atom": -95}, {"order": "parallel spins", "energy_meV_per_magnetic_atom": 0}]}, "structure": {"cell": {"a": 4.129, "c": 11.354}, "sites": [["Ce", "1a", 0, 0, 0], ["Ce", "1a", 0, 0, 0.3553], ["Si", "1b", "1/3", "2/3", 0.1711], ["Si", "1c", "2/3", "1/3", 0.1848], ["I", "1b", "1/3", "2/3", 0.5465], ["Br", "1c", "2/3", "1/3", 0.8326]], "relaxed_in": "r²SCAN+rVV10", "starting_structure": "a calculated one from the Open Quantum Materials Database"}, "ground_state": {"method": "r²SCAN+rVV10", "program": "dft", "energy_above_hull_meV_per_atom": 1}, "notes_on_the_results": {"notes": ["By their coarse meshes of k-points, the list's energies can be several meV off.", "Spins are opposed in all of the Ce1–Ce2 pairs at 4.03 Å and in 2/3 of the Ce1–Ce1 pairs at 4.13 Å.", "This is the lowest state found from 11 collinear starts. The list's distances and energies, per Ce, are from rougher runs with fewer k-points, on the structure to which parallel spins first relaxed. With the full k-points, this state lies 5.1 meV per Ce below parallel spins. The order that is lowest in the list has no final run to set against this one, so the pattern of the opposed spins is in doubt. The list leaves out further states, from −91 up.", "Parallel spins gain 85 meV per Ce by a distortion that changes the crystal's symmetry, to which an opposed order led, and the comparison allows for that. Much of that gain may come from another filling of the f orbitals, and not from the atoms' moves.", "The list is from before parallel spins gained 85 meV per Ce, so its differences hold much of that gain, and aren't couplings of the spins."]}}